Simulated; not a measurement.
{"formula": "BaV3O8", "space_group": "P-1", "property": "surface energy and band edges", "of": {"face": "(1 0 2)", "termination": "half a plane of O, with O at 0.88 Å beneath it as cut"}, "method": {"name": "r²SCAN+U (U = 1 eV on V) on a slab, with HSE06 for the band edges that are marked so", "program": "dft", "known_error": "Magnets with a gap are untested, and on ten faces of other crystals ionisation energies were on average 0.8 eV too low in r²SCAN and 0.4 eV off in HSE06, and up to 1.7 and 1.1 too low. No slab in those tests had a U."}, "notes": ["The slab was started in the crystal's magnetic order, and no other was tried at the face.", "The band edges are the crystal's own, and leave out the face's states in the gap.", "The moments are sizes, for each element's outermost atoms, however deep those lie. Each is within a sphere whose radius is about 0.4 of its atom's shortest bond, so a change in that bond at the face changes the value by that alone.", "The cut leaves half of one plane on each side, and a face that ends in a whole plane can have very different values.", "The cut breaks 12.7 Ba–O (2.97 to 3.17 Å) and 4.2 V–O (1.76 Å) bonds per nm², for the two new faces together.", "The slab is bare and stoichiometric. A learned potential (PET-OMat) chose its cut and starting positions, from which r²SCAN+U relaxed it, with its middle held. A reconstruction may have been missed.", "The remaining notes are on the crystal's structure and ground state.", "r²SCAN+U can choose the wrong magnetic order, or give one to a crystal that really has none.", "A U can give moments to a compound with one d electron that really has none, as it does the metal SrVO₃, and VO₂, whose ions really pair.", "With a U, an order of the d orbitals can distort a crystal far more than it really does."], "caution": "Some of these results are doubtful; see the notes after them.", "structure": {"cell": {"a": 5.028, "b": 5.046, "c": 7.808, "alpha": 89.72, "beta": 71.23, "gamma": 60.32}, "sites": [["Ba", "1a", 0, 0, 0], ["V", "1g", 0, 0.5, 0.5], ["V", "2i", 0.4769, 0.7651, 0.2842], ["O", "2i", 0.1216, 0.758, 0.3437], ["O", "2i", 0.2156, 0.5245, 0.6477], ["O", "2i", 0.3642, 0.3169, 0.9441], ["O", "2i", 0.4076, 0.1292, 0.3394]], "relaxed_in": "r²SCAN+U (U = 1 eV on V)", "starting_structure": "a calculated one from the Alexandria database", "slab": {"atoms": 72, "thickness_A": 20.4, "surface_cell": {"a": 5.05, "b": 9.34, "gamma": 89.4}}}, "values": {"surface_energy_J_per_m2": 0.36, "ionisation_energy_eV": 6.31, "electron_affinity_eV": 5.11, "ionisation_energy_hse06_eV": 7.41, "electron_affinity_hse06_eV": 4.75, "gap_at_face_eV": 1.02, "filled_surface_states_above_valence_top_eV": 0.18, "tensile_surface_stress_averaged_over_directions_N_per_m": 0.1, "outer_atoms_move_out_from_slab_middle_A": {"O": -0.46}, "moment_within_spheres_of_topmost_atoms_μB": {"V": 0.02}, "their_moment_within_spheres_in_the_crystal_μB": {"V": 0.03}}, "ground_state": {"method": "r²SCAN+U", "program": "dft", "energy_above_hull_meV_per_atom": 54, "magnetic_order": "ferromagnetic", "kind_of_order_is_decided_in_this_method": false}, "notes_on_the_results": {"notes": ["Relaxing forms new V–O bonds of 1.81 Å in place of severed ones.", "It moves O atoms by up to 1.4 Å, so the values are of a face that has rearranged, and may no longer end as it was cut.", "In HSE06 the crystal and the slab may have their open shells in different states, so its band edges are less sure.", "The surface stress isn't converged with thickness: a thinner slab gives 0.4 N/m.", "In the slab's middle, the orbitals that have a U started from the crystal's own filling. Near its faces they went on from a thinner slab's, which had started from that too. The free atoms were slightly shaken. Some or all of the outer V ions ended in another filling than the crystal's. The outer ions' other fillings weren't searched, and one may lie lower.", "Another cut of this face gives 0.35 J/m².", "The remaining notes are on the crystal's structure and ground state.", "The crystal's relaxation began in space group R-3 with 12 atoms in the primitive cell, and didn't keep that symmetry.", "The crystal lies 54 meV per atom above another structure of this formula, one from the Materials Project in space group P2_1/m.", "The magnetic order is undecided, since the lowest states are too close to rank with confidence."]}, "run_times": {"this_property": ["The learned potential PET-OMat, first guess at the structure, which DFT may not use (12 atoms): 16 s on 4 vCPUs (AMD EPYC).", "The learned potential PET-OMat, screening and relaxations of candidate slabs, 3 runs (at most 96 atoms): from 2.5 min (1 face) to 12 min (17 faces) on 16 vCPUs (AMD EPYC), summing to 18 min.", "r²SCAN+U relaxation in a fixed cell, 9 runs (spin-polarised): from 26 s (12 atoms, 96 k-points, 7 steps) to 5.6 min (72 atoms, 6 k-points, cell with vacuum, 15 steps) on 16 vCPUs (AMD EPYC), summing to 21 min.", "r²SCAN+U single point, 13 runs (spin-polarised): from 8 s (12 atoms, 96 k-points) to 2.5 min (72 atoms, 18 k-points, cell with vacuum) on 16 vCPUs (AMD EPYC), summing to 10 min.", "r²SCAN+U single point with band energies, 2 runs (72 atoms, bands at 22 k-points, spin-polarised, cell with vacuum): 3.0 min (12 k-points) and 3.8 min (18 k-points) on 16 vCPUs (AMD EPYC).", "r²SCAN+U single point with band energies (12 atoms, 48 k-points, bands at 1 k-point, spin-polarised): 14 s on 4 vCPUs (AMD EPYC).", "HSE06 single point with band energies (12 atoms, 48 k-points, bands at 3 k-points, spin-polarised): 35 s on 16 vCPUs (AMD EPYC).", "HSE06 single point, 2 runs (48 atoms, spin-polarised, cell with vacuum): 60 min (6 k-points) and 3.6 h (8 k-points) on 16 vCPUs (AMD EPYC).", "Together these used 89 vCPU-hours.", "These runs were for 4 cuts of its faces together."]}}